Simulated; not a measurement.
{"formula": "La3PdC", "space_group": "C2/m", "property": "orbital make-up of the electronic states", "method": {"name": "r²SCAN, with Löwdin's projections of the states", "program": "our DFT code", "known_error": "In our tests on 61 crystals, our DFT code and VASP agreed within 0.05 eV on a centre and 1 point on a share nine times in ten, but another choice of orbitals often changes a share by 10 to 60% of itself, and typically moves a centre by 0.1 eV, or by 0.3 for an early metal's d and 0.7 for a metal's p."}, "notes": ["Our DFT code projects the states on free atoms' orbitals, made orthogonal by Löwdin's method, and our own script averages over energy, so counts and shares are approximate.", "A shell's centre is the mean energy of the middle 80% of its filled states, over all its element's atoms, and its marks are the means around their 10% and 90% points. Its count includes its share of the bonds, so a formally empty shell has one too.", "Energies are from the Fermi level, and states are counted down to −12 eV, or −17 for La 5d and C 2p. A shell may have gaps between its marks, so its centre is a mean and needn't be a level. Weight in a distant band can pull a mark far out, and the centre too.", "Densities of states are of both spins, and are converged to about 5%, except beside narrow peaks and in dips. Those at the Fermi level are averaged over about 0.1 eV, so beside a steep edge they take in its tail.", "The rest of the states lies in shells that aren't named, such as most elements' outer s, or in no orbital, as between the atoms. Most metals' empty p shells aren't projected on, so their neighbours' counts and shares take in part of that weight.", "The d shell of La is wide enough to take in part of the neighbours' states, so its weight in the filled states and at the Fermi level can be too high.", "The f shell of La is empty in the free atom, so its count is mixed in from other states, and its weight in the filled states and at the Fermi level depends much on the projection."], "values": {"filled_shells": {"La 5d": {"electrons_per_atom": 2.1, "centre_eV": -1.78, "lower_mark_eV": null, "upper_mark_eV": -0.2}, "La 4f": {"electrons_per_atom": 0.2, "centre_eV": -1.74, "lower_mark_eV": -4.7, "upper_mark_eV": -0.2}, "Pd 4d": {"electrons_per_atom": 9.2, "centre_eV": -3.3, "lower_mark_eV": -3.8, "upper_mark_eV": -2.6}, "C 2p": {"electrons_per_atom": 3.1, "centre_eV": -1.83, "lower_mark_eV": -2.8, "upper_mark_eV": -1.1}}, "states_at_the_fermi_level_per_eV_per_atom": 0.85, "mean_states_per_eV_per_atom_in_ranges_from_the_fermi_level": {"−1.5 to 0 eV": 0.58, "−0.3 to 0 eV": 0.81, "0 to 0.3 eV": 0.97, "0 to 1.5 eV": 1.0}, "shares_at_the_fermi_level_percent": {"La 5d": 71, "La 4f": 6, "C 2p": 4, "Pd 4d": 4, "the rest": 14}, "states_at_the_fermi_level_per_eV_per_atom_of_its_element": {"La 5d": 1.01, "La 4f": 0.087, "Pd 4d": 0.17, "C 2p": 0.18}}, "structure": {"cell": {"a": 14.433, "b": 3.86, "c": 9.555, "beta": 93.46}, "sites": [["La", "4i", 0.0482, 0, 0.1929], ["La", "4i", 0.2351, 0, 0.8179], ["La", "4i", 0.3563, 0, 0.4869], ["Pd", "4i", 0.4022, 0, 0.0485], ["C", "4i", 0.1996, 0, 0.3466]], "relaxed_in": "r²SCAN", "starting_structure": "a calculated one from the Alexandria database"}, "ground_state": {"method": "r²SCAN", "program": "our DFT code", "energy_above_hull_meV_per_atom": 52, "magnetic_order": "none"}, "notes_on_the_results": {"notes": ["Part of La 5d lies far down, among the s bands, which pull its lower mark down to −5.6 eV, so that isn't given as a value.", "Within 1.5 eV of the Fermi level the density of states, per eV and atom and averaged over about 0.1 eV, is highest (1.34) at +1.25 eV. Within 1.5 eV of the Fermi level it is lowest (0.19) at −0.80 eV."]}, "run_times": {"this_property": ["Our DFT code, r²SCAN single point with density of states (10 atoms, 400 k-points, 2,268-point k-mesh for the density of states): 69 s on 16 vCPUs (AMD EPYC)."]}}